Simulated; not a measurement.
{"formula": "Cs3Cu2I5", "space_group": "Pnma", "property": "relaxed structure and ground state", "method": {"name": "LAK", "program": "VASP 6.6.1", "in_general": "The crystal is relaxed with density functional theory in VASP, a plane-wave PAW code, using LAK, a meta-GGA functional, with spin. DFT starts from a learned potential's guess (PET-MAD or PET-OMat) where that lies near the starting structure, and from the starting structure too where the guess goes far. A few collinear magnetic orders are tried wherever a moment survives, and the relaxation keeps the starting symmetry unless such an order lowers it. All this is at 0 K, for perfectly ordered crystals, without zero-point energy, spin–orbit coupling, a Hubbard U or long-range dispersion forces. VASP gives the energies, forces and stresses, and our own optimiser moves the atoms and the cell, with the stress corrected for the finite cutoff.", "caveats": ["Spin–orbit coupling, which is left out, may narrow this gap. In our tests on 207 iodides, pooled over methods from PBE and r²SCAN to hybrids and G₀W₀, it took 0.2 eV off the gap in the median, and up to 0.5."]}, "structure": {"cell": {"a": 10.345, "b": 11.764, "c": 14.483}, "sites": [["Cs", "4c", 0.0915, 0.25, 0.0515], ["Cs", "8d", 0.0501, 0.5119, 0.3225], ["Cu", "4c", 0.2092, 0.25, 0.4567], ["Cu", "4c", 0.2502, 0.25, 0.6317], ["I", "4c", 0.1614, 0.25, 0.7956], ["I", "4c", 0.2949, 0.25, 0.2871], ["I", "4c", 0.4605, 0.25, 0.0131], ["I", "8d", 0.1912, 0.5596, 0.0532]], "relaxed_in": "LAK", "starting_structure": "a measured one from the Crystallography Open Database", "before_relaxation": {"space_group": "Pnma", "cell": {"a": 10.174, "b": 11.653, "c": 14.362}, "sites": [["Cs", "4c", 0.0948, 0.25, 0.0506], ["Cs", "8d", 0.0524, 0.5103, 0.3217], ["Cu", "4c", 0.2125, 0.25, 0.4527], ["Cu", "4c", 0.2409, 0.25, 0.6299], ["I", "4c", 0.1574, 0.25, 0.7931], ["I", "4c", 0.3012, 0.25, 0.2837], ["I", "4c", 0.4682, 0.25, 0.0108], ["I", "8d", 0.1918, 0.5609, 0.0516]]}}, "values": {"volume_Å3_per_atom": 44.07, "density_g_per_cm3": 4.37, "formation_energy_eV_per_atom": -1.169, "band_gap_eV": 2.78, "least_direct_gap_eV": 2.78, "magnetic_order": "none"}, "measured": ["Measured at an unlisted temperature: a = 10.174 Å, b = 11.653 Å and c = 14.362 Å (Jiang et al., RSC Advances, 2023; COD 7246300). The relaxed volume is 3.5% larger. In the measured cell, the relaxed fractional coordinates put every atom within 0.10 Å of its measured place."], "notes_on_the_results": {"notes": ["Relaxed Cs₃Cu₂I₅: space group Pnma, 40 atoms in the primitive cell, 44.07 Å³ per atom, 4.37 g/cm³", "Neighbours: Cs1 has 8 I at 3.78 to 4.01 Å and 1 Cu at 3.96 Å [CsI₈ triangular dodecahedron]. Cs2 has 9 I at 3.93 to 4.36 Å and 2 Cu at 4.00 and 4.23 Å. Cu1 has 1 Cu at 2.57 Å and 4 I (2 at 2.61 and 2 at 2.83 Å) [CuI₄ tetrahedron, angles 104 to 120°]. Cu2 has 3 I (1 at 2.54 and 2 at 2.58 Å) and 1 Cu at 2.57 Å [CuI₃, flat, with angles of 120°]. I1 and I3 have 1 Cu at 2.54 to 2.61 Å and 5 Cs at 3.78 to 4.11 Å. I2 has 1 Cu at 2.61 Å and 6 Cs at 3.86 to 4.36 Å. I4 has 2 Cu at 2.58 and 2.83 Å (56° apart) and 5 Cs at 3.79 to 4.36 Å.", "Formation energy: −1.169 eV per atom, from bcc Cs (space group Im-3m), fcc Cu (space group Fm-3m) and solid I₂ (space group Cmce).", "Magnetism: no moments survive from a start with parallel spins.", "Band gap (LAK): 2.78 eV, direct, at Γ. Spin–orbit coupling, which is left out, may narrow this gap. In our tests on 207 iodides, pooled over methods from PBE and r²SCAN to hybrids and G₀W₀, it took 0.2 eV off the gap in the median, and up to 0.5."]}, "run_times": {"this_calculation": ["The learned potential PET-MAD, first guess at the structure, which DFT may not use (40 atoms): 18 s on 4 vCPUs (AMD EPYC).", "VASP, LAK single point (40 atoms, 4 k-points, spin-polarised, light settings): 11 min on 16 vCPUs (AMD EPYC).", "The learned potential PET-OMat, finite-difference Hessian to precondition DFT's relaxation, 2 runs (40 atoms): 16 to 19 s each on 4 vCPUs (AMD EPYC).", "VASP, LAK relaxation (40 atoms, 4 k-points, 19 steps): 2.5 h on 16 vCPUs (AMD EPYC).", "VASP, LAK relaxation (40 atoms, 18 k-points, 13 steps): 1.8 h on 32 vCPUs (Intel Xeon).", "VASP, LAK single point with band energies (40 atoms, 8 k-points, bands at 48 k-points): 89 min on 16 vCPUs (Intel Xeon).", "Together these used 125 vCPU-hours."]}}